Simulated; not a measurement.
{"fragment": "CH3", "formula": "CH3", "covered_by": "C*, 6 in the cell, or 5.4 a nm²", "face": "Mo(321)", "about": "Part of a network of reactions for the thermal atomic layer deposition of Mo on itself. The slab was cut from the crystal at rev-vdW-DF2's lattice (a = 3.149 Å), and is 8.2 Å thick, with its lowest 45% of atoms held. It has narrow (110) terraces, between close-packed steps. In rev-vdW-DF2's tests of this slab with Cl, CO and an adatom, a finer k-mesh than the energies' moved an energy of adsorption by up to 0.02 eV (0.9%), a wider cell (where the site was the same) by 0.010 eV (0.5%), and more held layers by 0.007 eV (0.4%), where the percentages are of those energies' mean size.", "method": "Plane-wave PAW DFT in our DFT code. rev-vdW-DF2 made the structures and vibrations, from starts that learned potentials proposed, and r²SCAN+rVV10, optB88-vdW and RPBE are single points on those structures. optB88-vdW is close kin to rev-vdW-DF2, so their agreement shows little. RPBE has no dispersion, so it binds large fragments too weakly, to the slab and to each other. A star marks what is adsorbed. Energies are electronic, with no zero-point energy unless they say so. PET-MAD ran with D3 dispersion. The slab is Mo66, with its lowest 30 atoms held, in a cell of 1.11 nm² by 25 Å, with a dipole correction. Its k-mesh is 2×2 shifted for structures and 3×3 for energies, which are extrapolated from a Gaussian smearing of 0.2 eV. Each energy had a search for lower electronic states. rev-vdW-DF2's also tested for a magnet, and the other methods have spin only where it found one. In a bond or a structure the slab's atoms are marked (s) and the layer's (l), and z is from the slab's highest atom under the layer alone. Atoms count as bonded within 1.22 times the sum of their covalent radii plus 0.1 Å, and hollows of different stacking aren't told apart. Wavenumbers are with the slab held still, so by the reduced mass the stretch of a bond to one of its atoms is too low, by up to about half where that atom is much the lighter. The layer is held still too, so the stretch of a heavy atom's bond to one of its light atoms can be several times too low. The layer's copies are spectators, and whatever the equation names is added to them. Every structure has that same count, which stay whole on the slab but are arranged anew, and its energy is taken against the layer alone, as its own search arranged it, which needn't be the lowest way. What is added can squeeze the spectators into the rest of a small cell, which can cost more than on a wide face at this coverage. Only a metal atom that is added, bare or in a complex, may bond to spectators, and not if one of its ligands is their like. Any other bond to one counts as another species, and so as another step. Whether such a layer would form, or last at a process's temperature, isn't tested here.", "the_layer_alone_in_rev-vdW-DF2": {"copies_by_their_bonds": {"C to 5 Mo": 5, "C to 4 Mo": 1}, "it_rebuilds_the_face": "It moves atoms of the slab by up to about 1.0 Å."}, "known_errors": ["Against 9 binding energies of H, O and small molecules on Ru, Rh and Ir, derived from measurements, the mean absolute error was 0.33 eV (29% of the mean size) in rev-vdW-DF2, 0.49 (43%) in r²SCAN+rVV10, 0.33 (29%) in optB88-vdW and 0.29 (25%) in RPBE. In rev-vdW-DF2, all of them were too strong. RPBE's error is mostly that of NH₃ and two alkanes, which it binds too weakly or not at all. In rev-vdW-DF2, 7 differences between them of over 0.2 eV (0.61 on average) were 25% off, and 100% had the right sign. So rev-vdW-DF2 missed our pass mark (0.2 eV and 25%, with differences under 50% off and 85% right in sign). Trends between faces are barely tested. No measured case had a halogen, a precursor or a large ligand, or was on Mo or a compound.", "That check is of clean faces. Among spectators only two values were checked, water's binding among O on Ru and CO's barrier to burning among O on Rh (with 0.44 of a layer, against the measured 0.5), and the mean absolute error was 0.18 eV (20% of the mean size) in rev-vdW-DF2, 0.33 (37%) in r²SCAN+rVV10, 0.18 (21%) in optB88-vdW and 0.27 (30%) in RPBE. These are too few for a pass.", "A lower arrangement may exist. A fragment that is no step's reactant has seldom had such a start.", "Of 161 random states and tops on covered faces, a search twice as long from another seed found one lower by over 0.1 eV for 29 (18%), by 1.12 eV at most, and only a higher one for 25. It found one for 1 of the 2 that had none.", "In 14 random cases with no spin in the narrower cells, VASP's r²SCAN+rVV10 gave the saddles' heights over their two ends within 0.008 eV of this program's on average (1.0% of their mean size), and 0.04 eV at worst."], "search": "The learned potential PET-MAD relaxed 124 starts, and then 64 changes to the lowest. One more had DFT's state on the clean face, held while the spectators settled. Some were set aside, as it bonded to a spectator (1 start). Another learned potential relaxed the lowest again. DFT relaxed 5 of the proposed structures.", "reaction": "CH3(g) → CH3*", "its_energy_eV": {"covered": {"rev-vdW-DF2": -3.09, "r²SCAN+rVV10": -3.14, "optB88-vdW": -3.02, "RPBE": -2.61, "range": "0.53 eV, 18% of their mean size (0.12 eV without RPBE)", "signs": "agree"}, "clean": {"rev-vdW-DF2": -2.82, "r²SCAN+rVV10": -2.82, "optB88-vdW": -2.76, "RPBE": -2.34}}, "rise_from_the_clean_face_eV": {"rev-vdW-DF2": -0.27, "r²SCAN+rVV10": -0.31, "optB88-vdW": -0.27, "RPBE": -0.27, "range": "0.04 eV, 14% of their mean size (0.04 eV without RPBE)", "signs": "agree"}, "in_rev-vdW-DF2": {"bonded": "C to 2 Mo", "bonded_on_the_clean_face": "C to 2 Mo", "bonds_to_the_slab_Å": {"C1–Mo(s)": [2.21, 2.39]}, "own_bonds_Å": {"C1–H2": 1.1, "C1–H3": 1.12, "C1–H4": 1.11}, "bader_charge_e": -0.45, "bader_charges_e": {"C1": -0.51, "H2": 0.03, "H3": 0.01, "H4": 0.02}, "work_function_eV": {"the_layer_alone": 4.52, "with_it": 4.36}, "wavenumbers_cm-1": "86 152 231 395 456 555 1161 1326 1357 2798 2877 2973", "to_the_nearest_spectators_Å": ["H3–C(l) 3.35", "C1–C(l) 3.76", "H4–C(l) 4.80"], "structure_Å": "C1 0.00 0.00 1.47; H2 -0.74 -0.25 2.25; H3 0.89 -0.65 1.66; H4 0.39 1.03 1.64; Mo(s) 0.36 -1.37 -0.45; Mo(s) -1.22 0.65 -0.26; C(l) 3.40 -1.40 -0.42; C(l) -3.14 0.24 -0.59; C(l) 3.27 4.21 -0.52"}, "notes_on_the_results": {"doubts": ["CH3*, with the layer, moves an atom of the slab by about 1.39 Å, so it doesn't simply lie on the face as that was cut."]}, "run_times": ["a search for a fragment's layers with the learned potential PET-MAD (84 atoms): 1,923 s on 16 vCPUs (AMD EPYC).", "anneals by molecular dynamics, and relaxations with a learned potential, and not DFT (72 atoms): 111 s on one shared H100.", "relaxations with a learned potential, and not DFT, 2 runs (72 to 76 atoms): 1 to 2 s each on one shared H100.", "rev-vdW-DF2 relaxation of a slab in our DFT code, 10 runs (72 to 76 atoms): 70 to 196 s each on 16 vCPUs (AMD EPYC, Intel Xeon).", "rev-vdW-DF2 single point on a slab in our DFT code, with a search for lower electronic states, 6 runs (72 to 76 atoms): 42 to 514 s each on 16 vCPUs (AMD EPYC, Intel Xeon).", "a search for a fragment's poses with the learned potential PET-MAD (70 atoms): 120 s on 16 vCPUs (Intel Xeon).", "a search for a fragment's poses among spectators with the learned potential PET-MAD (76 atoms): 341 s on 16 vCPUs (Intel Xeon).", "a search for spectators' places around a held fragment with the learned potential PET-MAD (76 atoms): 190 s on 16 vCPUs (Intel Xeon).", "r²SCAN+rVV10 single point on a slab in our DFT code, with a search for lower electronic states, 3 runs (72 to 76 atoms): 129 to 269 s each on 16 vCPUs (AMD EPYC).", "optB88-vdW single point on a slab in our DFT code, with a search for lower electronic states, 3 runs (72 to 76 atoms): 54 to 107 s each on 16 vCPUs (AMD EPYC, Intel Xeon).", "RPBE single point on a slab in our DFT code, with a search for lower electronic states, 3 runs (72 to 76 atoms): 35 to 53 s each on 16 vCPUs (AMD EPYC).", "rev-vdW-DF2 force constants of an adsorbate by finite differences in our DFT code (76 atoms): 1,552 s on 16 vCPUs (Intel Xeon)."]}